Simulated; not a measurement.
{"formula": "CaZn5Al7", "space_group": "Imm2", "property": "electric field gradients and quadrupole couplings", "method": {"name": "r²SCAN", "program": "dft", "known_error": "In our tests on 74 crystals, 83 quadrupole couplings of various elements lay typically 10% from the measured ones, and within 25% four times in five, though small ones can be far off."}, "notes": ["The gradients are for atoms at rest. Vzz is the tensor's principal value of largest size. A coupling is the size of eQVzz/h, for the isotope's tabulated quadrupole moment Q (Stone, IAEA, INDC(NDS)-0833, 2021). A site's number counts its element's sites in the structure's order."], "caution": "Some of these results are doubtful; see the notes after them.", "values": {"sites": {"Ca": {"Vzz_1e21_V_per_m2": -0.62, "asymmetry": 0.98, "isotope": "43Ca", "quadrupole_coupling_size_MHz": 0.614, "highest_NQR_line_MHz": 0.118}, "Zn1": {"Vzz_1e21_V_per_m2": 2.05, "asymmetry": 0.06, "isotope": "67Zn", "quadrupole_coupling_size_MHz": 6.05, "highest_NQR_line_MHz": 1.81}, "Zn2": {"Vzz_1e21_V_per_m2": -0.67, "asymmetry": 0.73, "isotope": "67Zn", "quadrupole_coupling_size_MHz": 1.98, "highest_NQR_line_MHz": 0.546}, "Al1": {"Vzz_1e21_V_per_m2": -1.1, "asymmetry": 0.98, "isotope": "27Al", "quadrupole_coupling_size_MHz": 3.9, "highest_NQR_line_MHz": 1.03}, "Al2": {"Vzz_1e21_V_per_m2": 1.2, "asymmetry": 0.61, "Vzz_axis": "along a", "isotope": "27Al", "quadrupole_coupling_size_MHz": 4.26, "highest_NQR_line_MHz": 1.2}, "Al3": {"Vzz_1e21_V_per_m2": 0.59, "asymmetry": 0.94, "Vzz_axis": "along c", "isotope": "27Al", "quadrupole_coupling_size_MHz": 2.1, "highest_NQR_line_MHz": 0.562}, "Al4": {"Vzz_1e21_V_per_m2": -0.77, "asymmetry": 0.79, "Vzz_axis": "along a", "isotope": "27Al", "quadrupole_coupling_size_MHz": 2.72, "highest_NQR_line_MHz": 0.745}, "Al5": {"Vzz_1e21_V_per_m2": -1.48, "asymmetry": 0.22, "Vzz_axis": "towards a neighbouring Al", "isotope": "27Al", "quadrupole_coupling_size_MHz": 5.24, "highest_NQR_line_MHz": 1.56}}}, "structure": {"cell": {"a": 5.151, "b": 9.058, "c": 9.24}, "sites": [["Ca", "2a", 0, 0, 0], ["Zn", "2b", 0, 0.5, 0.2804], ["Zn", "8e", 0.2491, 0.2523, 0.2491], ["Al", "2a", 0, 0, 0.3549], ["Al", "2a", 0, 0, 0.6426], ["Al", "2b", 0, 0.5, 0.7192], ["Al", "4d", 0, 0.2813, 0.4993], ["Al", "4d", 0, 0.3541, 0.9984]], "relaxed_in": "r²SCAN", "starting_structure": "a calculated one from the Alexandria database"}, "ground_state": {"method": "r²SCAN", "program": "dft", "energy_above_hull_meV_per_atom": 69, "magnetic_order": "none"}, "notes_on_the_results": {"notes": ["By Löwdin's projections, Al1's p orbital along the axis of Vzz holds 0.80 electrons, and the two across it 0.78 each on average; Al2's p orbital along the axis of Vzz holds 0.86 electrons, and the two across it 0.88 each on average; Al5's p orbital along the axis of Vzz holds 0.82 electrons, and the two across it 0.81 each on average. These counts move charge from anions to cations, so they compare only between sites with like neighbours, and to about 0.03 electron. In our tests an imbalance of under 0.2 electron followed the gradient poorly.", "At Ca, Zn1 and Zn2, a coarser mesh of k-points may change the gradient by up to a quarter, or by 0.04 × 10²¹ V/m² where it is small.", "Where the asymmetry is near 1, Vzz's sign and axis say little."]}, "run_times": {"this_property": ["r²SCAN single point with electric field gradients, 2 runs (13 atoms): 13 s (500 k-points) and 21 s (1,029 k-points) on 16 vCPUs (AMD EPYC).", "r²SCAN single point (13 atoms, 500 k-points): 15 s on 16 vCPUs (AMD EPYC).", "Together these used 13 vCPU-minutes."]}}